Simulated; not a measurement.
{"formula": "Mg3In7", "space_group": "C2/m", "property": "electric field gradients and quadrupole couplings", "method": {"name": "r²SCAN", "program": "dft", "known_error": "In our tests on 74 crystals, 83 quadrupole couplings of various elements lay typically 10% from the measured ones, and within 25% four times in five, though small ones can be far off."}, "notes": ["The gradients are for atoms at rest. Vzz is the tensor's principal value of largest size. A coupling is the size of eQVzz/h, for the isotope's tabulated quadrupole moment Q (Stone, IAEA, INDC(NDS)-0833, 2021). A site's number counts its element's sites in the structure's order.", "Spin–orbit coupling is left out, which can move the gradients at and beside In. In our tests it moved some heavy elements' by next to nothing, and Bi's in Bi₂Se₃ by over half."], "caution": "Some of these results are doubtful; see the notes after them.", "structure": {"cell": {"a": 16.612, "b": 4.594, "c": 6.44, "beta": 102.64}, "sites": [["Mg", "2a", 0, 0, 0], ["Mg", "4i", 0.197, 0, 0.6026], ["In", "2c", 0, 0, 0.5], ["In", "4i", 0.2029, 0, 0.11], ["In", "4i", 0.3944, 0, 0.6954], ["In", "4i", 0.4035, 0, 0.1958]], "relaxed_in": "r²SCAN", "starting_structure": "a calculated one from the Alexandria database"}, "values": {"sites": {"Mg1": {"Vzz_1e21_V_per_m2": 0.11, "asymmetry": 0.22, "isotope": "25Mg", "quadrupole_coupling_size_MHz": 0.508, "highest_NQR_line_MHz": 0.151}, "Mg2": {"Vzz_1e21_V_per_m2": -0.08, "asymmetry": 0.3, "isotope": "25Mg", "quadrupole_coupling_size_MHz": 0.381, "highest_NQR_line_MHz": 0.112}, "In1": {"Vzz_1e21_V_per_m2": 4.22, "asymmetry": 0.36, "Vzz_axis": "along b", "isotope": "115In", "quadrupole_coupling_size_MHz": 78.7, "highest_NQR_line_MHz": 13.0}, "In2": {"Vzz_1e21_V_per_m2": -3.14, "asymmetry": 0.25, "Vzz_axis": "at 55° to its shortest bond (to Mg)", "isotope": "115In", "quadrupole_coupling_size_MHz": 58.6, "highest_NQR_line_MHz": 9.72}, "In3": {"Vzz_1e21_V_per_m2": 3.78, "asymmetry": 0.46, "Vzz_axis": "at 79° to its shortest bond (to Mg)", "isotope": "115In", "quadrupole_coupling_size_MHz": 70.6, "highest_NQR_line_MHz": 11.6}, "In4": {"Vzz_1e21_V_per_m2": 3.36, "asymmetry": 0.17, "Vzz_axis": "at 53° to its shortest bond (to In)", "isotope": "115In", "quadrupole_coupling_size_MHz": 62.8, "highest_NQR_line_MHz": 10.4}}}, "ground_state": {"method": "r²SCAN", "program": "dft", "energy_above_hull_meV_per_atom": 18, "magnetic_order": "none"}, "notes_on_the_results": {"notes": ["At In1, a coarser mesh of k-points changes the gradient by 7%.", "At In2, a coarser mesh of k-points changes the gradient by 6%.", "At In4, a coarser mesh of k-points changes the gradient by 5%.", "By Löwdin's projections, In1's p orbital along the axis of Vzz holds 0.60 electrons, and the two across it 0.79 each on average; In3's p orbital along the axis of Vzz holds 0.64 electrons, and the two across it 0.82 each on average; In4's p orbital along the axis of Vzz holds 0.60 electrons, and the two across it 0.76 each on average. These counts move charge from anions to cations, so they compare only between sites with like neighbours, and to about 0.03 electron. In our tests an imbalance of under 0.2 electron followed the gradient poorly.", "At Mg1 and Mg2, a coarser mesh of k-points may change the gradient by up to a quarter, or by 0.04 × 10²¹ V/m² where it is small."]}, "run_times": {"this_property": ["r²SCAN single point with electric field gradients, 2 runs (10 atoms): 18 s (800 k-points) and 34 s (1,760 k-points) on 16 vCPUs (AMD EPYC).", "r²SCAN single point (10 atoms, 405 k-points): 18 s on 16 vCPUs (AMD EPYC).", "Together these used 19 vCPU-minutes."]}}